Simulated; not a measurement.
{"formula": "Cs3AuTe", "space_group": "P2_1/m", "property": "electric field gradients and quadrupole couplings", "method": {"name": "r²SCAN+rVV10", "program": "dft", "known_error": "These runs use's own PAW data, which differ from the ground state's."}, "notes": ["The gradients are for atoms at rest. Vzz is the tensor's principal value of largest size. A coupling is the size of eQVzz/h, for the isotope's tabulated quadrupole moment Q (Stone, IAEA, INDC(NDS)-0833, 2021). A site's number counts its element's sites in the structure's order.", "Spin–orbit coupling is left out, which can move the gradients at and beside Au and Te. In our tests it moved some heavy elements' by next to nothing, and Bi's in Bi₂Se₃ by over half.", "The remaining notes are on the crystal's structure and ground state.", "Without spin–orbit coupling, a narrow gap in r²SCAN+rVV10 of a compound of Sb, Te, Hg or Tl can be too wide as well as too narrow."], "caution": "Some of these results are doubtful; see the notes after them.", "values": {"sites": {"Cs1": {"Vzz_1e21_V_per_m2": 4.04, "asymmetry": 0.45, "isotope": "133Cs", "quadrupole_coupling_size_MHz": 0.335, "highest_NQR_line_MHz": 0.07}, "Cs2": {"Vzz_1e21_V_per_m2": -9.1, "asymmetry": 0.25, "isotope": "133Cs", "quadrupole_coupling_size_MHz": 0.755, "highest_NQR_line_MHz": 0.161}, "Cs3": {"Vzz_1e21_V_per_m2": -5.89, "asymmetry": 0.86, "isotope": "133Cs", "quadrupole_coupling_size_MHz": 0.489, "highest_NQR_line_MHz": 0.096}, "Au": {"Vzz_1e21_V_per_m2": -25.2, "asymmetry": 0.67, "Vzz_axis": "along b", "isotope": "197Au", "quadrupole_coupling_size_MHz": 334, "highest_NQR_line_MHz": 179}, "Te": {"Vzz_1e21_V_per_m2": 4.53, "asymmetry": 0.91}}}, "structure": {"cell": {"a": 9.406, "b": 5.383, "c": 9.89, "beta": 114.28}, "sites": [["Cs", "2e", 0.0554, 0.25, 0.2119], ["Cs", "2e", 0.3197, 0.25, 0.9177], ["Cs", "2e", 0.6423, 0.25, 0.4191], ["Au", "2e", 0.0465, 0.25, 0.555], ["Te", "2e", 0.6712, 0.25, 0.8194]], "relaxed_in": "r²SCAN+rVV10", "starting_structure": "a calculated one from the Alexandria database"}, "ground_state": {"method": "r²SCAN+rVV10", "program": "dft", "energy_above_hull_meV_per_atom": 17, "magnetic_order": "none"}, "notes_on_the_results": {"notes": ["By Löwdin's projections in the DFT code, Au's d orbitals hold 9.78 electrons, and dxy + dx²−y² − (dxz + dyz)/2 − dz² is +0.01, with z along the axis of Vzz. These counts move charge from anions to cations, so they compare only between sites with like neighbours, and to about 0.03 electron. A positive imbalance makes Vzz more positive, but uneven p orbitals, which aren't counted, often outweigh it.", "The gradient at Au is less sure than the known error says. Those of linear gold(I) were 11 to 38% too small, and those of square-planar gold(III) up to 1.9 mm/s off, most of all where the measured one is near zero.", "Where the asymmetry is near 1, Vzz's sign and axis say little.", "The remaining notes are on the crystal's structure and ground state.", "Another structure of this formula, one built by analogy with a form of Cs₃AgTe, in space group P6_3/m, lies 13 meV per atom below the crystal."]}, "run_times": {"this_property": ["r²SCAN+rVV10 single point with electric field gradients (10 atoms, 96 k-points): 35 s on 4 vCPUs (Intel Xeon).", "r²SCAN+rVV10 single point (10 atoms, 96 k-points): 16 s on 16 vCPUs (Intel Xeon).", "Together these used 6.6 vCPU-minutes."]}}